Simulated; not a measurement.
{"title": "SiCl₂* → SiCl* + Cl*, bridging the two atoms of one dimer (Si and Si) on Si(001)-2×1", "sort": "decomposition of an adsorbed fragment", "process": "epitaxy on Si from the vapour, or its doping, pretreatment or contamination", "equation": "SiCl₂* → SiCl* + Cl*", "surface": "Si(001)-2×1: rows of dimers, eight to a cell. It is clean but for the reacting site. The site is the two atoms of one dimer (Si and Si), which the group bridges. In the equation, * marks a group on the surface.", "series": [{"series": "decomposition of an adsorbed fragment, as the reaction changes (crystal: Si; face: (001)-2×1; cover of the other sites: none; bridging the two atoms of one dimer (Si and Si))", "what_changes": "the reaction", "here": "SiCl₂* → SiCl* + Cl*"}, {"series": "decomposition of an adsorbed fragment, as the crystal changes (reaction: SiCl₂* → SiCl* + Cl*; face: (001)-2×1; cover of the other sites: none; site: the two atoms of one dimer, bridged)", "what_changes": "the crystal", "here": "Si, bridging the two atoms of one dimer (Si and Si)"}, {"series": "decomposition of an adsorbed fragment, as the crystal changes (reaction: SiCl₂* → SiCl* + Cl*; face: (001)-2×1; cover of the other sites: none; strain: that of growth on Si; bridging the two atoms of one dimer (Si and Si))", "what_changes": "the crystal", "here": "Si"}, {"series": "decomposition of an adsorbed fragment, as the site changes (reaction: SiCl₂* → SiCl* + Cl*; crystal: Si; face: (001)-2×1; cover of the other sites: none)", "what_changes": "the site", "here": "bridging the two atoms of one dimer (Si and Si)"}, {"series": "decomposition of an adsorbed fragment, as the top layers change (reaction: SiCl₂* → SiCl* + Cl*; crystal: Si; face: (001)-2×1; cover of the other sites: none; site: the two atoms of one dimer, bridged)", "what_changes": "the top layers", "here": "the crystal's own, bridging the two atoms of one dimer (Si and Si)"}], "method": {"slab": "The slab has 7 atomic layers, and was built at the bulk's r²SCAN+rVV10 lattice constants. Its lowest two layers are held, as is the underside's ending of H. The top's reconstruction and cover were chosen, and weren't tested against others. For this record DFT relaxed all but the 64 held atoms of the slab's 147 (Si₁₁₃H₃₂Cl₂), in a periodic cell of 15.37 by 15.37 Å at 90° (2.36 nm²) that is 25 Å high.", "dft": "Plane-wave PAW DFT in our DFT code, with a cutoff of 510 eV (around which the plane waves fade out), the single k-point (0.25, 0.25), Gaussian smearing of 0.02 eV and a dipole correction. Structures were converged on r²SCAN+rVV10's own forces, to 0.03 eV/Å unless a doubt says otherwise, by our optimiser, in which a learned potential only chooses the next point. Each energy is then a single point with a search for lower electronic states, magnetic ones included. The values in HSE06-D3(BJ), rev-vdW-DF2 and RPBE are such single points on r²SCAN+rVV10's structures, and not those methods' own minima or saddles. RPBE has no dispersion term, so can put a state that dispersion binds, as it does a large adsorbed molecule, far too high.", "search": "Paths were searched with the potential PET-MAD (PET-MAD-S 1.6, learned from r²SCAN without spin), with D3(BJ) added. From 4 choices of reacting atoms it relaxed 107 poses with the bonds half made, tried to climb from 15 of them to saddles, and drove the bonds from 10 other starts, and found 10 paths, repeats included. 2 of the lowest paths were then tried in DFT. The record gives one that runs downhill from the gas if there is one, and otherwise the lowest, preferring those without side reactions. Each saddle has a negative curvature in DFT, and was followed down on both sides. A lower path, or another reaction altogether, may exist.", "zero_point_terms": "They are harmonic, from the vibrations of 9 atoms at and around the reacting bonds, with all the others held. Each is for r²SCAN+rVV10's own states, and needn't suit a method whose value is between others.", "warnings": "The optimiser's points go through the program's interface for dynamics, which can warn of a trajectory's energy whenever the search jumps to an unrelated structure. A real change of electronic state at a given structure shows against its single point, and is then listed as a doubt."}, "known_errors": ["This sort of step missed our check against measurements. Against a barrier that we estimated from the measured lifetime of SiH₃ on Si(001) and an assumed prefactor, with zero-point terms added and the lowest of our mechanisms, r²SCAN+rVV10 was 0.34 eV too low (36% of its size). On the same structures the error was 0.34 eV (37%) in HSE06-D3(BJ), 0.53 eV (56%) in rev-vdW-DF2, 0.40 eV (43%) in RPBE.", "In 94 random steps of this kind, a second search with two to four times the tries found a path more than 0.1 eV lower, or one with no barrier, in 6, where barriers averaged 1.0 eV. Six slower ones hadn't ended, and neither search can find a mechanism that wasn't among its routes.", "On our structures, mostly of non-metals, VASP's single points repeated 133 of r²SCAN+rVV10's barriers to 0.008 eV on average (1% of their mean size), and 159 reaction energies to 0.012 eV (1%). A finer k-mesh moved such values by under 0.01 eV on average (under 1%), and by 0.17 eV at most.", "Energies are electronic ones, extrapolated to no smearing, with no zero-point, thermal or entropy terms and no spin–orbit coupling. They hold for this slab and coverage, and the slab's size wasn't varied for this case."], "doubts": ["Some of these results are doubtful; see the notes after them."], "reacting_bonds": {"site_and_mechanism": "the group's Cl moves to a surface Si atom that is two bonds from its site", "bonds_to_form": ["Cl147–Si8"], "bonds_to_break": ["Si145–Cl147"]}, "outcome": "One saddle was found on the path.", "values": [{"quantity": "barrier", "definition": "The energy of the saddle less that of the surface before the step.", "eV": {"r²SCAN+rVV10": 0.67, "HSE06-D3(BJ)": 0.74, "rev-vdW-DF2": 0.53, "RPBE": 0.62}, "agreement": "The slab's 3 methods with dispersion span 0.21 eV, or 31% of r²SCAN+rVV10's value.", "zero_point_term_to_add_eV": {"r²SCAN+rVV10": -0.02}}, {"quantity": "reverse barrier", "definition": "The energy of the saddle less that of the path's end.", "eV": {"r²SCAN+rVV10": 0.71, "HSE06-D3(BJ)": 0.73, "rev-vdW-DF2": 0.55, "RPBE": 0.54}, "agreement": "The slab's 3 methods with dispersion span 0.18 eV, or 25% of r²SCAN+rVV10's value.", "zero_point_term_to_add_eV": {"r²SCAN+rVV10": -0.01}}, {"quantity": "reaction energy", "definition": "The energy of the path's end less that of the surface before the step. It's negative where the step releases energy. The product is the minimum in which this path ends, relaxed again from a start with unpaired spins, and may not be the lowest.", "eV": {"r²SCAN+rVV10": -0.04, "HSE06-D3(BJ)": 0.01, "rev-vdW-DF2": -0.02, "RPBE": 0.08}, "agreement": "The slab's 3 methods with dispersion lie on both sides of zero, and span 0.05 eV. RPBE, without dispersion, has the opposite sign to r²SCAN+rVV10.", "zero_point_term_to_add_eV": {"r²SCAN+rVV10": -0.01}}], "rate_constants": {"about": "log₁₀ of rates in s⁻¹ over one saddle at one site, by harmonic transition-state theory. Each takes its method's energies, and r²SCAN+rVV10's quantum vibrations of the atoms that the zero-point terms cover, with those under 50 cm⁻¹ raised to that. The spread is that of the methods with dispersion. It isn't the whole error, since tunnelling, other paths, anharmonic motion and the other atoms' entropy are left out. None is given where a barrier is too low for the theory, or from a molecule that the method binds by under 3kT. They haven't been checked against measurements, and aren't rates of growth or etching.", "tables": [{"of": "From the surface before the step over the saddle.", "rates": [{"celsius": 400, "log10_per_second": {"r²SCAN+rVV10": 7.6, "HSE06-D3(BJ)": 7.1, "rev-vdW-DF2": 8.6, "RPBE": 7.9}, "spread_in_decades": 1.5}, {"celsius": 600, "log10_per_second": {"r²SCAN+rVV10": 8.7, "HSE06-D3(BJ)": 8.3, "rev-vdW-DF2": 9.5, "RPBE": 9.0}, "spread_in_decades": 1.2}, {"celsius": 800, "log10_per_second": {"r²SCAN+rVV10": 9.4, "HSE06-D3(BJ)": 9.1, "rev-vdW-DF2": 10.1, "RPBE": 9.7}, "spread_in_decades": 1.0}, {"celsius": 1000, "log10_per_second": {"r²SCAN+rVV10": 9.9, "HSE06-D3(BJ)": 9.7, "rev-vdW-DF2": 10.5, "RPBE": 10.1}, "spread_in_decades": 0.8}]}, {"of": "Backwards from the path's end over the saddle.", "rates": [{"celsius": 400, "log10_per_second": {"r²SCAN+rVV10": 7.1, "HSE06-D3(BJ)": 7.0, "rev-vdW-DF2": 8.3, "RPBE": 8.4}, "spread_in_decades": 1.3}, {"celsius": 600, "log10_per_second": {"r²SCAN+rVV10": 8.4, "HSE06-D3(BJ)": 8.2, "rev-vdW-DF2": 9.2, "RPBE": 9.3}, "spread_in_decades": 1.0}, {"celsius": 800, "log10_per_second": {"r²SCAN+rVV10": 9.1, "HSE06-D3(BJ)": 9.0, "rev-vdW-DF2": 9.8, "RPBE": 9.9}, "spread_in_decades": 0.8}, {"celsius": 1000, "log10_per_second": {"r²SCAN+rVV10": 9.6, "HSE06-D3(BJ)": 9.5, "rev-vdW-DF2": 10.2, "RPBE": 10.3}, "spread_in_decades": 0.7}]}]}, "notes": ["A separate search over sites and conformers found no product of this equation alone that lies more than 0.05 eV below this path's.", "HSE06-D3(BJ)'s values are less sure, since the program warned of the surface before the step, the saddle and the path's end (dispersion reference change)."], "states": {"about": "All of these are r²SCAN+rVV10's, unless a key names another method. An atom's number is its place in the cell, and a bonded neighbour is any atom within about 1.3 times the sum of the covalent radii, which at a saddle can be a mere contact. Energies count from the surface before the step, with any arriving gas far away. An imaginary wavenumber is from DFT's curvature along a direction that the optimiser's model gave, so its size is a lower limit. Bader's charges are left out where their basins were doubtful, and on a slab with covalent bonds between like atoms, where their signs can mislead. Löwdin's are on another scale, and are too positive by the electrons that their orbitals miss, as their mean shows. Atoms' moments are Hirshfeld's. A slab's gap and edges are those of the whole thin slab at its k-points, surface states and underside included, so they aren't the material's own. Those points omit Γ, so they can overstate even the slab's gap, and serve only to compare states. The dipole is the whole cell's, and is positive where its positive end is on top.", "in_order": [{"state": "the surface before the step", "is": "a minimum", "energy_eV": 0.0, "lengths_Å": {"Cl147–Si8": 4.21, "Si145–Cl147": 2.05}, "bonded_neighbours_Å": {"Si8": "Si7 2.32, Si20 2.32, Si24 2.33", "Si145": "Cl146 2.05, Cl147 2.05, Si12 2.31, Si11 2.32", "Cl147": "Si145 2.05"}, "loewdin_charges_e": {"Si8": 0.24, "Si145": 0.71, "Cl147": -0.19, "mean of all atoms": 0.04}, "gap_eV": {"r²SCAN+rVV10": 0.64, "HSE06-D3(BJ)": 1.02}, "band_edges_from_the_vacuum_eV": {"r²SCAN+rVV10": {"highest_filled": -5.4, "lowest_empty": -4.76}, "HSE06-D3(BJ)": {"highest_filled": -5.58, "lowest_empty": -4.56}}, "dipole_e_Å": -0.37}, {"state": "the path's start", "is": "a minimum", "energy_eV": 0.0, "lengths_Å": {"Cl147–Si8": 4.21, "Si145–Cl147": 2.05}}, {"state": "the saddle", "is": "a saddle", "energy_eV": 0.67, "lengths_Å": {"Cl147–Si8": 2.25, "Si145–Cl147": 2.57}, "angles_deg": {"Si145–Cl147–Si8": 96}, "imaginary_wavenumber_per_cm": 94, "bonded_neighbours_Å": {"Si8": "Cl147 2.25, Si24 2.36, Si20 2.39, Si7 2.40", "Si145": "Cl146 2.05, Cl147 2.57, Si12 2.28, Si11 2.41", "Cl147": "Si8 2.25, Si145 2.57"}, "loewdin_charges_e": {"Si8": 0.3, "Si145": 0.55, "Cl147": -0.14, "mean of all atoms": 0.04}, "gap_eV": {"r²SCAN+rVV10": 0.58, "HSE06-D3(BJ)": 0.94}, "dipole_e_Å": -0.27}, {"state": "the path's end", "is": "a minimum", "energy_eV": -0.04, "lengths_Å": {"Cl147–Si8": 2.08, "Si145–Cl147": 4.19}, "bonded_neighbours_Å": {"Si8": "Cl147 2.08, Si24 2.35, Si20 2.35, Si7 2.40", "Si145": "Cl146 2.10, Si12 2.35, Si11 2.36", "Cl147": "Si8 2.08"}, "loewdin_charges_e": {"Si8": 0.38, "Si145": 0.31, "Cl147": -0.23, "mean of all atoms": 0.04}, "moments_muB": {"cell": 0.0, "Si7": 0.54, "Si145": -0.28, "Si11": -0.13, "Si12": -0.12}, "gap_eV": {"r²SCAN+rVV10": 0.42, "HSE06-D3(BJ)": 0.78}, "dipole_e_Å": -0.47}]}, "structures": {"about": "Positions in Å of the reacting groups and the atoms that hold them, with the vacuum along +z. The slab is periodic in its plane, so two bonded atoms may be printed a cell apart. The minima and saddles are r²SCAN+rVV10's.", "the path's start": "Si7 8.25 3.82 15.25; Si8 10.47 3.79 14.56; Si11 8.33 7.69 14.90; Si12 10.78 7.69 14.90; Si20 11.41 1.80 13.82; Si24 11.43 5.75 13.76; Si145 9.56 7.69 16.86; Cl146 9.63 9.36 18.04; Cl147 9.63 6.01 18.04", "the saddle": "Si7 8.18 3.89 15.23; Si8 10.56 3.94 14.90; Si11 8.46 7.57 14.83; Si12 10.89 7.67 14.77; Si20 11.40 1.93 13.92; Si24 11.40 5.72 13.60; Si145 9.88 6.97 16.69; Cl146 10.06 7.70 18.60; Cl147 11.07 4.71 16.95", "the path's end": "Si7 8.46 3.87 14.96; Si8 10.86 3.82 14.95; Si11 8.34 7.70 14.92; Si12 10.85 7.65 14.95; Si20 11.42 1.85 13.80; Si24 11.44 5.74 13.74; Si145 9.58 7.50 16.92; Cl146 9.65 9.43 17.75; Cl147 11.64 3.85 16.88"}, "notes_on_the_results": {"doubts": ["A further relaxation, which began with an unpaired electron on each lone dangling bond, lowered the path's end by 0.09 eV in r²SCAN+rVV10, and the values use that form. The way to it wasn't calculated, and any other state with two such bonds may be too high by about as much."]}, "run_times": ["relaxations with the learned potential PET-MAD and D3(BJ) (147 atoms): 70 s on 8 vCPUs (AMD EPYC).", "r²SCAN+rVV10 relaxation in our DFT code, with the learned potential PET-MAD choosing the steps, 11 runs (147 to 149 atoms): 57 to 290 s each on 16 vCPUs (AMD EPYC, Intel Xeon).", "r²SCAN+rVV10 single point in our DFT code, with a search for lower electronic states, 13 runs (147 atoms): 139 to 706 s each on 16 vCPUs (AMD EPYC, Intel Xeon).", "search for the step's paths with the learned potential PET-MAD and D3(BJ) (147 atoms): 1,790 s on 16 vCPUs (Intel Xeon).", "r²SCAN+rVV10 search for saddles and their ends in our DFT code, with the learned potential PET-MAD choosing the steps (147 atoms): 991 s on 16 vCPUs (AMD EPYC).", "rev-vdW-DF2 single point in our DFT code, with a search for lower electronic states (147 atoms): 101 s on 16 vCPUs (AMD EPYC).", "RPBE single point in our DFT code, with a search for lower electronic states (147 atoms): 46 s on 16 vCPUs (AMD EPYC).", "HSE06-D3(BJ) single point in our DFT code, with a search for lower electronic states (147 atoms): 23 s on one H200.", "rev-vdW-DF2 single points on 2 structures in our DFT code, with a search for lower electronic states (147 atoms): 500 s on 16 vCPUs (Intel Xeon).", "RPBE single points on 2 structures in our DFT code, with a search for lower electronic states (147 atoms): 244 s on 16 vCPUs (Intel Xeon).", "HSE06-D3(BJ) single points on 2 structures in our DFT code, with a search for lower electronic states (147 atoms): 3,955 s on 16 vCPUs (Intel Xeon).", "r²SCAN+rVV10 force constants by finite differences in our DFT code, 3 runs (147 atoms): 862 to 4,260 s each on 16 vCPUs (AMD EPYC, Intel Xeon).", "search for the lowest product with the learned potential PET-MAD and D3(BJ) (147 atoms): 451 s on 16 vCPUs (AMD EPYC)."]}